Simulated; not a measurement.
{"formula": "HfTaMoO6", "space_group": "P-31c", "property": "effective masses", "method": {"name": "r²SCAN+U without spin–orbit coupling or phonons, as the bare bands' conductivity masses, averaged over each edge's carriers at 300 K", "program": "The DFT code and BoltzTraP2 26.3.1"}, "notes": ["A carrier's mass is the harmonic mean over directions.", "The distance to the next band is the least at one k-point, among the states within 0.1 eV of the edge.", "Spin–orbit coupling on its heavy atoms can change the masses markedly.", "The moments are held in their order, which a real crystal may have lost at 300 K. Another order, even of nearly the same energy, can halve or double a heavy mass.", "These masses can depend strongly on the U, and with the same U two codes differed by a quarter in one of our tests. Real carriers in such a crystal may hop as small polarons, which are left out.", "Coordinates of k are in the reciprocal axes of the conventional cell.", "The remaining notes are on the crystal's structure and ground state.", "The gap in r²SCAN+U may be too narrow, but a U on Mo or W can also open a gap in a crystal that is really a metal.", "r²SCAN+U can choose the wrong magnetic order, or give one to a crystal that really has none."], "caution": "Some of these results are doubtful; see the notes after them.", "values": {"electron_mass_mₑ": 1.3, "electron_masses_by_direction_mₑ": {"in the ab plane": 1.2, "along c": 1.3}, "electron_density_of_states_mass_mₑ": 5.2, "effective_density_of_conduction_states_at_300_K_per_cm3": 3e+20, "conduction_bottom_at": "near k = (0.27, −0.14, 0.3)", "distance_to_the_next_conduction_band_of_its_spin_eV": 0.0, "hole_mass_mₑ": 13, "hole_masses_by_direction_mₑ": {"in the ab plane": 11, "along c": 16}, "hole_density_of_states_mass_mₑ": 19, "effective_density_of_valence_states_at_300_K_per_cm3": 2e+21, "valence_top_at": "near k = (0.62, −0.29, 0.2)", "distance_to_the_next_valence_band_of_its_spin_eV": 0.11}, "structure": {"cell": {"a": 5.299, "c": 8.934}, "sites": [["Hf", "2c", "1/3", "2/3", 0.25], ["Ta", "2d", "2/3", "1/3", 0.25], ["Mo", "2b", 0, 0, 0], ["O", "12i", 0.0133, 0.3512, 0.6315]], "relaxed_in": "r²SCAN+U (U = 2.7 eV on Mo)", "starting_structure": "a calculated one from the Alexandria database"}, "ground_state": {"method": "r²SCAN+U", "program": "dft", "energy_above_hull_meV_per_atom": 101, "magnetic_order": "antiferromagnetic"}, "notes_on_the_results": {"on_the_method": {"known_error": "We have no test on magnets or on bands as narrow as its holes', whose masses depend strongly on the functional and the U, and whose real carriers often hop as small polarons."}}, "run_times": {"this_property": ["r²SCAN+U single point with band energies, 6 runs (18 atoms, 245 k-points, spin-polarised): from 19 s (bands at 2 k-points) to 1.7 min (bands at 285 k-points) on 16 vCPUs, summing to 5.9 min.", "BoltzTraP2, band interpolation and Boltzmann transport (18 atoms, 12 bands, 569 irreducible k-points): 17 s on 4 vCPUs (AMD EPYC).", "Together these used 95 vCPU-minutes."]}}